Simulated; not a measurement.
{"fragment": "Br", "formula": "Br", "covered_by": "Br*, 8 in the cell, or 6.4 a nm²", "face": "tetragonal WSi₂(112)", "about": "Part of a network of reactions for the thermal atomic layer deposition of WSi2 on itself. The slab was cut from the crystal at rev-vdW-DF2's lattice (a = 3.226, c = 7.858 Å), and is 8.4 Å thick, with its lowest 57% of atoms held and Si outermost. In rev-vdW-DF2 it had the lowest surface energy of 19 endings of 9 low-index faces that aren't polar, each in its smallest cell, at chemical potentials midway between those of the film's equilibria with its two neighbouring solids. In rev-vdW-DF2's tests of this slab with Cl, CO and an adatom, a finer k-mesh than the energies' moved an energy of adsorption by up to 0.005 eV (0.3%), a wider cell (where the site was the same) by 0.04 eV (2.4%), and more held layers by 0.09 eV (5.5%), where the percentages are of those energies' mean size. Its outer atoms shift off their symmetric places, in patterns that lie within 0.02 eV a cell of one another. The film is taken to be this form of the crystal, though it may grow in another, or be amorphous.", "method": "Plane-wave PAW DFT in our DFT code. rev-vdW-DF2 made the structures and vibrations, from starts that learned potentials proposed, and r²SCAN+rVV10, optB88-vdW and RPBE are single points on those structures. optB88-vdW is close kin to rev-vdW-DF2, so their agreement shows little. RPBE has no dispersion, so it binds large fragments too weakly, to the slab and to each other. A star marks what is adsorbed. Energies are electronic, with no zero-point energy unless they say so. PET-MAD ran with D3 dispersion. The slab is W24Si60, with its lowest 48 atoms held, in a cell of 1.24 nm² by 25 Å, with a dipole correction. Its k-mesh is 2×2 shifted for structures and 3×3 for energies, which are extrapolated from a Gaussian smearing of 0.2 eV. Each energy had a search for lower electronic states. rev-vdW-DF2's also tested for a magnet, and the other methods have spin only where it found one. In a bond or a structure the slab's atoms are marked (s) and the layer's (l), and z is from the slab's highest atom under the layer alone. Atoms count as bonded within 1.22 times the sum of their covalent radii plus 0.1 Å, and hollows of different stacking aren't told apart. Wavenumbers are with the slab held still, so by the reduced mass the stretch of a bond to one of its atoms is too low, by up to about half where that atom is much the lighter. The layer is held still too, so the stretch of a heavy atom's bond to one of its light atoms can be several times too low. The layer's copies are spectators, and whatever the equation names is added to them. Every structure has that same count, which stay whole on the slab but are arranged anew, and its energy is taken against the layer alone, as its own search arranged it, which needn't be the lowest way. What is added can squeeze the spectators into the rest of a small cell, which can cost more than on a wide face at this coverage. Only a metal atom that is added, bare or in a complex, may bond to spectators, and not if one of its ligands is their like. Any other bond to one counts as another species, and so as another step. Whether such a layer would form, or last at a process's temperature, isn't tested here.", "the_layer_alone_in_rev-vdW-DF2": {"copies_by_their_bonds": {"Br to 1 Si": 6, "Br to 1 Si and 1 W": 2}, "it_rebuilds_the_face": "It moves atoms of the slab by up to about 0.9 Å."}, "known_errors": ["Against 9 binding energies of H, O and small molecules on Ru, Rh and Ir, derived from measurements, the mean absolute error was 0.33 eV (29% of the mean size) in rev-vdW-DF2, 0.49 (43%) in r²SCAN+rVV10, 0.33 (29%) in optB88-vdW and 0.29 (25%) in RPBE. In rev-vdW-DF2, all of them were too strong. RPBE's error is mostly that of NH₃ and two alkanes, which it binds too weakly or not at all. In rev-vdW-DF2, 7 differences between them of over 0.2 eV (0.61 on average) were 25% off, and 100% had the right sign. So rev-vdW-DF2 missed our pass mark (0.2 eV and 25%, with differences under 50% off and 85% right in sign). Trends between faces are barely tested. No measured case had a halogen, a precursor or a large ligand, or was on Mo or a compound.", "That check is of clean faces. Among spectators only two values were checked, water's binding among O on Ru and CO's barrier to burning among O on Rh (with 0.44 of a layer, against the measured 0.5), and the mean absolute error was 0.18 eV (20% of the mean size) in rev-vdW-DF2, 0.33 (37%) in r²SCAN+rVV10, 0.18 (21%) in optB88-vdW and 0.27 (30%) in RPBE. These are too few for a pass.", "A lower arrangement may exist. A fragment that is no step's reactant has seldom had such a start.", "Of 161 random states and tops on covered faces, a search twice as long from another seed found one lower by over 0.1 eV for 29 (18%), by 1.12 eV at most, and only a higher one for 25. It found one for 1 of the 2 that had none.", "In 14 random cases with no spin in the narrower cells, VASP's r²SCAN+rVV10 gave the saddles' heights over their two ends within 0.008 eV of this program's on average (1.0% of their mean size), and 0.04 eV at worst."], "search": "The learned potential PET-MAD relaxed 124 starts, and then 64 changes to the lowest. Some were set aside, as it bonded to a spectator (8 starts); one of the slab's atoms left its site (4 starts). Another learned potential relaxed the lowest again. DFT relaxed 3 of the proposed structures.", "reaction": "Br(g) → Br*", "its_energy_eV": {"covered": {"rev-vdW-DF2": -2.64, "r²SCAN+rVV10": -2.75, "optB88-vdW": -2.7, "RPBE": -1.8, "range": "0.95 eV, 38% of their mean size (0.11 eV without RPBE)", "signs": "agree"}, "clean": {"rev-vdW-DF2": -3.29, "r²SCAN+rVV10": -3.42, "optB88-vdW": -3.29, "RPBE": -2.93}}, "rise_from_the_clean_face_eV": {"rev-vdW-DF2": 0.64, "r²SCAN+rVV10": 0.67, "optB88-vdW": 0.58, "RPBE": 1.12, "range": "0.54 eV, 72% of their mean size (0.09 eV without RPBE)", "signs": "agree"}, "in_rev-vdW-DF2": {"bonded": "Br to 1 Si", "bonded_on_the_clean_face": "Br to 1 Si", "bonds_to_the_slab_Å": {"Br1–Si(s)": [2.23]}, "bader_charge_e": -0.6, "work_function_eV": {"the_layer_alone": 5.37, "with_it": 5.25}, "to_the_nearest_spectators_Å": ["Br1–Br(l) 3.50", "Br1–Br(l) 3.72", "Br1–Br(l) 3.75"], "structure_Å": "Br1 0.00 0.00 2.72; Si(s) -0.17 0.88 0.67; Br(l) 0.96 2.93 1.06; Br(l) -3.43 -1.36 2.23; Br(l) -2.87 2.36 2.25"}, "notes_on_the_results": {"doubts": ["Br*, with the layer, moves an atom of the slab by about 1.52 Å, so it doesn't simply lie on the face as that was cut."]}, "run_times": ["a search for a fragment's layers with the learned potential PET-MAD (100 atoms): 1,198 s on 16 vCPUs (AMD EPYC).", "anneals by molecular dynamics, and relaxations with a learned potential, and not DFT (92 atoms): 98 s on one shared H100.", "relaxations with a learned potential, and not DFT, 2 runs (92 to 93 atoms): 2 s each on one shared H100.", "rev-vdW-DF2 relaxation of a slab in our DFT code, 8 runs (92 to 93 atoms): 53 to 108 s each on 16 vCPUs (AMD EPYC, Intel Xeon).", "rev-vdW-DF2 single point on a slab in our DFT code, with a search for lower electronic states, 4 runs (92 to 93 atoms): 27 to 503 s each on 16 vCPUs (AMD EPYC, Intel Xeon).", "a search for a fragment's poses with the learned potential PET-MAD (85 atoms): 70 s on 16 vCPUs (AMD EPYC).", "a search for a fragment's poses among spectators with the learned potential PET-MAD (93 atoms): 500 s on 16 vCPUs (Intel Xeon).", "r²SCAN+rVV10 single point on a slab in our DFT code, with a search for lower electronic states, 2 runs (92 to 93 atoms): 150 to 268 s each on 16 vCPUs (AMD EPYC, Intel Xeon).", "optB88-vdW single point on a slab in our DFT code, with a search for lower electronic states, 2 runs (92 to 93 atoms): 45 to 82 s each on 16 vCPUs (AMD EPYC, Intel Xeon).", "RPBE single point on a slab in our DFT code, with a search for lower electronic states, 2 runs (92 to 93 atoms): 29 to 48 s each on 16 vCPUs (AMD EPYC).", "rev-vdW-DF2 force constants of an adsorbate by finite differences in our DFT code (93 atoms): 60 s on 16 vCPUs (AMD EPYC)."]}